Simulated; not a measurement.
{"formula": "CsK2NpO4", "space_group": "C2/m", "property": "refractive index and optical absorption", "method": {"name": "r²SCAN by independent particles, moved to HSE06's gap, without excitons, local fields, phonons or spin–orbit coupling", "program": "dft", "known_error": "We have no test on magnets, and in our tests on 54 other crystals with direct gaps over 1.2 eV, it missed the refractive index measured below the gap by 3% on average."}, "notes": ["Spin–orbit coupling, which is left out, splits a partly filled f shell, and may change the gap and this spectrum markedly.", "The onsets share the error of HSE06's gap. We have no test on such magnets, and in our tests on four magnetic dioxides of actinides HSE06 missed the measured gap by 0.3 eV on average.", "Coordinates of k are in the reciprocal axes of the conventional cell.", "The remaining notes are on the crystal's structure and ground state.", "A partly filled 5f shell has several states in r²SCAN, and a calculation can end in one that is up to 0.1 eV per atom above the lowest, with another gap and another ranking of the magnetic orders.", "The ground state's moments on neptunium are the spins alone, without the orbital moments that spin–orbit coupling brings. The real moments on neptunium, and their order, may be quite different, or they may vanish.", "r²SCAN puts the filled 5f levels of neptunium too high and the empty ones too low, so the real gap may be much wider than r²SCAN's, as it was by 1.5 to 2 eV in our tests of three dioxides.", "r²SCAN can choose the wrong magnetic order, or give one to a crystal that really has none."], "caution": "Some of these results are doubtful; see the notes after them.", "structure": {"cell": {"a": 12.374, "b": 3.598, "c": 7.315, "beta": 99.09}, "sites": [["Cs", "2a", 0, 0, 0], ["K", "4i", 0.2501, 0, 0.7062], ["Np", "2d", 0, 0.5, 0.5], ["O", "4i", 0.0952, 0, 0.4065], ["O", "4i", 0.4009, 0, 0.2597]], "relaxed_in": "r²SCAN", "starting_structure": "a calculated one from the Alexandria database"}, "values": {"refractive_index_at_long_wavelengths": 1.81, "electronic_permittivity": 3.27, "refractive_index_at_589_nm": 1.86, "refractive_index_at_589_nm_by_polarisation": {"at 26° from a": 1.72, "at 35° from c": 1.89, "along b": 1.97}, "birefringence_at_long_wavelengths": 0.17, "birefringence_at_589_nm": 0.246, "abbe_number": 15, "onset_of_direct_absorption_at_1_per_μm_eV": 3.11, "onset_above_band_gap_eV": 0.32, "onset_of_direct_absorption_at_10_per_μm_eV": 3.15, "direct_absorption_at_589_nm_per_μm": 0, "efficiency_of_an_ideal_solar_cell_0.5_μm_thick_by_direct_absorption_percent": 3.0}, "ground_state": {"method": "r²SCAN", "program": "dft", "energy_above_hull_meV_per_atom": 30, "magnetic_order": "ferromagnetic", "kind_of_order_is_decided_in_this_method": false}, "notes_on_the_results": {"notes": ["Every transition is moved up by 1.80 eV, which makes the least direct gap 2.81 eV, as in HSE06. The band gap in HSE06 is 2.79 eV, and without phonons nothing is absorbed between the two.", "The transition across r²SCAN's least direct gap, at the zone-boundary point k = (0, 0, 0.5), is forbidden or nearly so: its Kane energy 2|p|²/m is under 0.01 eV. No transition at that point up to 3.0 eV higher has a mean Kane energy of 1 eV.", "Some polarisation reaches 1 per μm at 3.09 eV, and at 5.02 eV all of them do, a spread of 1.93 eV. The first polarisation lies along b and the last at 5° from a, 90° apart. In between, the strongest absorption falls back to 1.0 per μm, at 4.11 eV.", "Up to 10 eV, the mean ε₂, smoothed by 0.1 eV, has peaks of 1.6 at 3.2 eV, 1.4 at 5.9 eV, 3.3 at 7.5 eV and 2.9 at 8.3 eV.", "Sunlight (AM1.5G) offers 3.2 mA/cm² above the band gap of 2.79 eV, of which a film 500 nm thick on a mirror, with no reflection at its front, absorbs 1.3. With only the radiative loss of a perfect absorber with that gap, a film's efficiency would be 3.0%. That is as uncertain as the absorption near the edge.", "The shift exceeds the gap that it corrects, so the strength of the absorption near the edge is uncertain. Where that absorption is strong, the index is uncertain too, even at long wavelengths. In a magnet one shift for all transitions is crude, and those within an ion's own shell, which colour many such crystals, are missing. With Np, spin–orbit coupling could lower the edge by anything from almost nothing to about 1.2 eV, and no value from this spectrum is corrected for that. If p, d or f levels of Np form a band edge, spin–orbit coupling mixes them, which can brighten a weak or forbidden transition, though not one that parity forbids, and can shrink the spread between polarisations. r²SCAN misplaces the f levels of Np, so the transitions from or to them are unreliable.", "The remaining notes are on the crystal's structure and ground state.", "The magnetic order is undecided, since the lowest states are too close to rank with confidence.", "The gap depends on the order: in r²SCAN and on the same k-points, another state, with opposed spins and no net moment, has a gap that is 0.12 eV wider."]}, "run_times": {"this_property": ["HSE06 single point with band energies, 2 runs (8 atoms, 48 k-points, bands at 2 k-points, spin-polarised): 2.2 to 12 min each on 16 vCPUs (Intel Xeon).", "PBEsol+U single point, 2 runs (8 atoms, 16 k-points, spin-polarised): 8 s each on 4 vCPUs (Intel Xeon).", "PBEsol+U search for the lowest filling of the orbitals (8 atoms, 16 k-points, spin-polarised, light settings): 64 s on 4 vCPUs (Intel Xeon).", "r²SCAN single point with independent-particle optics, 2 runs (8 atoms, 288 k-points, spin-polarised): 70 s (1 k-point for the optics, 24 empty bands) and 4.8 min (44 empty bands, k·p interpolation between the k-points) on 16 vCPUs (Intel Xeon).", "Together these used 5.5 vCPU-hours."]}}